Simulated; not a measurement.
{"formula": "CdCr2SeS3", "space_group": "Imm2", "property": "electric field gradients and quadrupole couplings", "method": {"name": "r²SCAN", "program": "dft", "known_error": "In our tests on 74 crystals, none a known magnet or with a U, 83 quadrupole couplings lay typically 10% from the measured ones, but small ones can be far off, and in four salts with nearly degenerate d orbitals Fe's Mössbauer splittings were mostly 1.6 to 3 times too large."}, "notes": ["The gradients are for atoms at rest. Vzz is the tensor's principal value of largest size. A coupling is the size of eQVzz/h, for the isotope's tabulated quadrupole moment Q (Stone, IAEA, INDC(NDS)-0833, 2021). A site's number counts its element's sites in the structure's order.", "The gradients are those of the magnetic state, whose order, uneven filling of the orbitals or slight distortion can give a site a gradient or an asymmetry that the structure's symmetry forbids. Where it makes a site's atoms differ, the largest is given. An NQR line leaves out the hyperfine field of that order, which would split it.", "The remaining notes are on the crystal's structure and ground state.", "r²SCAN can choose the wrong magnetic order, or give one to a crystal that really has none."], "caution": "Some of these results are doubtful; see the notes after them.", "structure": {"cell": {"a": 7.343, "b": 7.386, "c": 10.411}, "sites": [["Cd", "2a", 0, 0, 0], ["Cd", "2b", 0, 0.5, 0.275], ["Cr", "4c", 0.2484, 0, 0.3991], ["Cr", "4d", 0, 0.2436, 0.645], ["Se", "4c", 0.2731, 0, 0.1565], ["S", "4c", 0.2217, 0, 0.6327], ["S", "4d", 0, 0.2173, 0.413], ["S", "4d", 0, 0.286, 0.877]], "relaxed_in": "r²SCAN", "starting_structure": "a calculated one from the Materials Project"}, "values": {"sites": {"Cd1": {"Vzz_1e21_V_per_m2": -4.14, "asymmetry": 0.83}, "Cd2": {"Vzz_1e21_V_per_m2": 0.038, "asymmetry": 0.94}, "Cr1": {"Vzz_1e21_V_per_m2": -1.27, "asymmetry": 0.05, "isotope": "53Cr", "quadrupole_coupling_size_MHz": 4.61, "highest_NQR_line_MHz": 2.3}, "Cr2": {"Vzz_1e21_V_per_m2": -1.14, "asymmetry": 0.01, "isotope": "53Cr", "quadrupole_coupling_size_MHz": 4.14, "highest_NQR_line_MHz": 2.07}, "Se": {"Vzz_1e21_V_per_m2": 4.47, "asymmetry": 0.1}, "S1": {"Vzz_1e21_V_per_m2": 2.61, "asymmetry": 0.19, "Vzz_axis": "towards a neighbouring Cd", "isotope": "33S", "quadrupole_coupling_size_MHz": 4.38, "highest_NQR_line_MHz": 2.2}, "S2": {"Vzz_1e21_V_per_m2": 2.47, "asymmetry": 0.2, "Vzz_axis": "towards a neighbouring Cd", "isotope": "33S", "quadrupole_coupling_size_MHz": 4.15, "highest_NQR_line_MHz": 2.09}, "S3": {"Vzz_1e21_V_per_m2": 2.17, "asymmetry": 0.14, "Vzz_axis": "towards a neighbouring Cd", "isotope": "33S", "quadrupole_coupling_size_MHz": 3.64, "highest_NQR_line_MHz": 1.82}}}, "ground_state": {"method": "r²SCAN", "program": "dft", "energy_above_hull_meV_per_atom": 8, "magnetic_order": "ferromagnetic"}, "notes_on_the_results": {"notes": ["By Löwdin's projections, S1's p orbital along the axis of Vzz holds 1.63 electrons, and the two across it 1.63 each on average; S2's p orbital along the axis of Vzz holds 1.63 electrons, and the two across it 1.62 each on average; S3's p orbital along the axis of Vzz holds 1.63 electrons, and the two across it 1.62 each on average. These counts move charge from anions to cations, so they compare only between sites with like neighbours, and to about 0.03 electron. In our tests an imbalance of under 0.2 electron followed the gradient poorly.", "Where the asymmetry is near 1, Vzz's sign and axis say little.", "The remaining notes are on the crystal's structure and ground state.", "Without a U, the gap in r²SCAN of a compound with moments on an open d shell can be several times too narrow."]}, "run_times": {"this_property": ["r²SCAN single point with electric field gradients (14 atoms, 128 k-points, spin-polarised): 86 s on 16 vCPUs (Intel Xeon).", "r²SCAN single point (14 atoms, 128 k-points, spin-polarised): 37 s on 16 vCPUs (Intel Xeon).", "Together these used 33 vCPU-minutes."]}}